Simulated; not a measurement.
{"formula": "TmCuSn", "space_group": "P6_3/mmc", "property": "plasma frequency and Fermi velocity", "method": {"name": "r²SCAN", "program": "Our DFT code and BoltzTraP2 26.3.1", "known_error": "In our tests on 28 metals, its plasma frequencies missed the measured ones by 13% in the median and were mostly too high, most of all in the magnets Fe and FeSn, at 1.7 and 2.6 times the measured."}, "notes": ["BoltzTraP2 interpolated the bands from 135 irreducible k-points. The sums over the Fermi surface are at 300 K, without spin–orbit coupling. The plasma frequency is Drude's, unscreened. All electrons are taken to have one mean free path λ, which isn't calculated. Correlations that make electrons heavier are left out.", "The remaining notes are on the crystal's structure and ground state.", "A real form can lie above another if it is made at high pressure or temperature. DFT can also misrank two forms, as r²SCAN puts rutile above anatase, and hcp Co above bcc.", "Tm is calculated as trivalent, with its 4f electrons held in the core, so their moment and levels are left out. Its PAW file is pslibrary's, regenerated with an added f projector that was set by agreement with VASP.", "The ground state's values with spin–orbit coupling are our DFT code's without it, plus the changes that VASP finds in r²SCAN, since our DFT code can't add it with our PAW files that hold 4f electrons in the core."], "structure": {"cell": {"a": 4.448, "c": 7.311}, "sites": [["Tm", "2a", 0, 0, 0], ["Cu", "2c", "1/3", "2/3", 0.25], ["Sn", "2d", "1/3", "2/3", 0.75]], "relaxed_in": "r²SCAN", "starting_structure": "a calculated one from the Materials Project"}, "values": {"plasma_frequency_eV": 3.4, "rms_fermi_velocity_1e5_m_per_s": 5.73, "resistivity_times_mean_free_path_1e-16_ohm_m2": 26.2, "lowest_plasma_frequency_eV": 2.39, "highest_plasma_frequency_eV": 3.8, "resistivity_times_mean_free_path_along_best_axis_1e-16_ohm_m2": 22.2, "resistivity_times_mean_free_path_along_worst_axis_1e-16_ohm_m2": 40.9}, "ground_state": {"method": "r²SCAN", "program": "our DFT code", "energy_above_hull_meV_per_atom": 87, "magnetic_order_without_4f_moments": "none"}, "notes_on_the_results": {"notes": ["The plasma frequency is 3.80 eV in the ab plane and 2.39 along c, with a root mean square of 3.40. On their own k-mesh, these sums have 0.28 states per eV and atom at the Fermi level.", "The resistivity times λ is 22.2 × 10⁻¹⁶ Ω m² in the ab plane and 40.9 along c, with a harmonic mean of 26.2.", "The remaining notes are on the crystal's structure and ground state.", "The crystal lies 87 meV per atom above another structure of this formula, one built by analogy with a form of TmAuSn, in space group F-43m."]}, "run_times": {"this_property": ["Our DFT code, r²SCAN single point with band energies, 2 runs (6 atoms, 486 k-points): 12 s (bands at 64 k-points) and 19 s (bands at 135 k-points) on 4 vCPUs (AMD EPYC).", "Our DFT code, r²SCAN single point with band energies (6 atoms, 486 k-points, bands at 320 k-points): 11 s on 16 vCPUs (AMD EPYC).", "BoltzTraP2, band interpolation and Boltzmann transport, 2 runs (6 atoms, 6 bands): 8 s (135 irreducible k-points) and 9 s (64 irreducible k-points) on 4 vCPUs (AMD EPYC).", "Together these used 6.1 vCPU-minutes."]}}